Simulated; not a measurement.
{"formula": "CaMg3(CO3)4", "space_group": "R32", "property": "dielectric response", "method": {"name": "r²SCAN perturbation theory, at 0 K", "program": "dft", "known_error": "In our tests against measurements, in r²SCAN, electronic permittivities of main-group and closed-shell compounds were typically 4% too high (65 crystals), and static ones under 20 were 4% off (85, mostly measured at room temperature)."}, "notes": ["The indices and the reflectance, at normal incidence, hold well below the gap and above the vibrations, and the polarisability is by Clausius and Mossotti's relation. A single permittivity is a mean over directions, and the single index and the reflectance follow from the mean electronic permittivity. The principal indices are listed lowest first, and the birefringence is their spread.", "Tensors have x along a and y in the plane of a and b, and a Born tensor is that of the atom at its site's listed position, with a row for each direction of the field. An element's sites are numbered in the structure's order.", "The listed frequencies are harmonic, at Γ and transverse, with each degenerate set given once. Stability away from Γ wasn't calculated.", "The static permittivity is for a cell that keeps its shape, so it leaves out any part from a piezoelectric strain.", "The remaining notes are on the crystal's structure and ground state.", "The gap in r²SCAN is typically 20 to 30% too narrow, by our tests."], "values": {"static_permittivity": 8.02, "electronic_permittivity": 2.64, "ionic_permittivity": 5.38, "refractive_index": 1.62, "principal_refractive_indices": [1.511, 1.679, 1.679], "birefringence": 0.167, "reflectance_below_the_gap": 0.057, "electronic_polarisability_Å3_per_formula_unit": 17.1, "static_permittivity_tensor": [[7.78, 0, 0], [0, 7.78, 0], [0, 0, 8.49]], "electronic_permittivity_tensor": [[2.82, 0, 0], [0, 2.82, 0], [0, 0, 2.28]], "born_charges_e": [{"site": "Ca", "mean": 2.42, "tensor": [[2.46, 0, 0], [0, 2.46, 0], [0, 0, 2.34]]}, {"site": "Mg", "mean": 2.27, "tensor": [[2.36, 0, 0], [0, 2.36, -0.02], [0, 0.03, 2.11]]}, {"site": "C1", "mean": 2.21, "tensor": [[3.07, 0, 0], [0, 3.07, 0], [0, 0, 0.49]]}, {"site": "C2", "mean": 2.21, "tensor": [[2.96, 0, 0], [0, 3.12, 0.29], [0, 0.15, 0.55]]}, {"site": "O1", "mean": -1.52, "tensor": [[-2.46, 0, 0], [0, -1.23, -0.09], [0, -0.06, -0.88]]}, {"site": "O2", "mean": -1.5, "tensor": [[-2.49, 0, 0], [0, -1.13, -0.16], [0, -0.1, -0.88]]}, {"site": "O3", "mean": -1.5, "tensor": [[-2.44, 0.08, -0.11], [0.06, -1.16, -0.12], [-0.09, -0.15, -0.92]]}], "infrared_active_frequencies_cm-1": [62, 115, 156, 166, 185, 189, 210, 233, 246, 257, 276, 278, 284, 321, 352, 366, 385, 387, 404, 698, 722, 730, 745, 851, 867, 878, 1121, 1451, 1474, 1496, 1512], "permittivity_that_each_adds": [1.21, 0.58, 0.05, 0.02, 0.04, 0.0, 0.3, 0.15, 0.65, 0.0, 0.03, 0.15, 0.29, 0.0, 0.14, 0.55, 0.35, 0.2, 0.21, 0.0, 0.0, 0.0, 0.01, 0.04, 0.0, 0.01, 0.0, 0.29, 0.02, 0.0, 0.08], "other_optical_frequencies_cm-1": [171, 311, 416, 715, 1115, 1130, 1488], "highest_polar_longitudinal_frequency_cm-1": 1622}, "measured": ["Measured: refractive index 1.617 (huntite, at 589 nm, average index of fine-grained aggregate).", "Measured: refractive index 1.615 (huntite, at 589 nm, single value for anisotropic crystal)."], "structure": {"cell": {"a": 9.507, "c": 7.773}, "sites": [["Ca", "3a", 0, 0, 0], ["Mg", "9d", 0.5438, 0, 0], ["C", "3b", 0, 0, 0.5], ["C", "9e", 0.4553, 0, 0.5], ["O", "9e", 0.5909, 0, 0.5], ["O", "9e", 0.8649, 0, 0.5], ["O", "18f", 0.0106, 0.2088, 0.1826]], "relaxed_in": "r²SCAN", "starting_structure": "a measured one from the Crystallography Open Database"}, "ground_state": {"method": "r²SCAN", "program": "dft", "energy_above_hull_meV_per_atom": 5, "magnetic_order": "none"}, "notes_on_the_results": {"notes": ["Of the 5.38 that the ions add to the mean permittivity, 1.21 comes from the vibration at 62 cm⁻¹ (kinetic energy 64% O and 28% Ca), 0.65 from that at 246 cm⁻¹ (68% O, 16% Ca and 12% Mg) and 0.58 from that at 115 cm⁻¹ (51% O and 41% Ca). The polar vibrations' mean frequency, weighted by what each adds and taken over inverse squares, is 116 cm⁻¹.", "The lowest optical vibration's kinetic energy is 64% O and 28% Ca, and the highest one's 73% C and 27% O."]}, "run_times": {"this_property": ["r²SCAN DFPT Γ-point phonons, permittivity and Born charges with their ground state (20 atoms, 54 k-points, 54-point k-mesh for the density and further k-points of its own for the field's response): 31 s on 16 vCPUs (AMD EPYC)."]}}